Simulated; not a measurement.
{"formula": "BaSrCrAmO6", "space_group": "C2/c", "property": "magnetic ordering temperature, exchange couplings and magnons", "method": {"name": "r²SCAN+U (U = 1 eV on Cr) fit to collinear orders' energies, with a classical Monte Carlo", "program": "The DFT code and UppASD 6.0.2", "known_error": "On oxides and fluorides with a U it was mostly too low, and came within a quarter of the measured ordering temperature for 7 of 9 in our first test but only 1 of 11 in a second, where it gave 0.1 to 2 times the measured one, and it was far too high for a ferromagnetic iodide."}, "notes": ["The Curie–Weiss temperature is much rougher than an ordering temperature, and can have the wrong sign where couplings compete.", "With a U the couplings and magnons may still be too strong. Classical spins order too low, which can hide that in the temperature.", "The remaining notes are on the crystal's structure and ground state.", "Nearly all the compounds of Am from which the hull is built are copies of like elements' compounds, so a missing competing phase is likelier than usual.", "A partly filled 5f shell has several states in r²SCAN, and a calculation can end in one that is up to 0.1 eV per atom above the lowest, with another gap and another ranking of the magnetic orders. In our tests against measurement, r²SCAN bound trivalent americium too weakly, by about 0.8 eV for each Am atom, and tetravalent by 0.4. So it can make americium divalent where it really isn't.", "The ground state's moments on americium are the spins alone, without the orbital moments that spin–orbit coupling brings. In trivalent americium, the usual kind, the orbital moment cancels the spin, so americium may really have no moment.", "r²SCAN puts the filled 5f levels of americium too high and the empty ones too low, so the real gap may be much wider than r²SCAN's, as it was by 1.5 to 2 eV in our tests of three dioxides.", "r²SCAN+U can choose the wrong magnetic order, or give one to a crystal that really has none."], "caution": "Some of these results are doubtful; see the notes after them.", "structure": {"cell": {"a": 8.146, "b": 8.277, "c": 8.135, "beta": 90.04}, "sites": [["Ba", "4e", 0, 0.0025, 0.25], ["Sr", "4e", 0, 0.504, 0.25], ["Cr", "4c", 0.25, 0.25, 0], ["Am", "4d", 0.25, 0.25, 0.5], ["O", "8f", 0.0086, 0.2622, 0.039], ["O", "8f", 0.2105, 0.2571, 0.7586], ["O", "8f", 0.247, 0.0074, 0.0001]], "relaxed_in": "r²SCAN+U (U = 1 eV on Cr)", "starting_structure": "a guess, made by putting other elements into another crystal's structure, with its cell estimated from like compounds, by learned potentials and a fit to DFT's volumes"}, "values": {"neel_temperature_K": null}, "ground_state": {"method": "r²SCAN+U", "program": "dft", "energy_above_hull_meV_per_atom": 45, "magnetic_order": "antiferromagnetic"}, "notes_on_the_results": {"notes": ["Because of the f moments of Am, none of the figures below is given as a value.", "The couplings are from the energies of collinear orders, with the relaxed crystal held. 24 runs were made, in cells of up to 40 atoms, of which 3 are left out, for moments that changed their sizes or directions. The k-meshes have 36 to 64 points.", "They are fitted to E = −Σ J e·e over pairs of unit vectors, so a positive J favours parallel spins. There are 7 couplings, out to 5.8 Å, which take in those of longer bonds. Of the couplings, 2 are too small to tell from none, and taken as none. The fit misses the energies by 1.1 meV per spin, where those energies span 33 meV per spin. So large a misfit could hide weak couplings that matter, so the results are rough. The spins are Cr 3.0 and Am 4.0 μB, by the orders' net moments. Spin–orbit coupling is left out, and the functional describes the f moments of Am badly, so what follows may be far from the truth.", "The chief couplings in meV, each with the first atom's number of such neighbours and how their spins lie: Cr–Am +3.6 (2 at 4.07 Å, parallel), +3.4 (2 at 4.07 Å, parallel), −9.0 (2 at 4.14 Å, opposed); Cr–Cr −1.6 (2 at 5.75 Å, parallel); Am–Am +2.4 (2 at 5.76 Å, parallel).", "All of one atom's couplings add up to: Cr +29.2, Am +37.1 meV. In such a sum each counts as positive where it favours this order. In the model, parallel spins lie 18 meV per spin above this order, with the structure held.", "In the model this order is stable against every small turn, so no spiral, canting or other order lies lower.", "In a classical Monte Carlo (UppASD) it orders at 88 K, against 129 K in mean field. The Curie–Weiss temperature is −6.9 K for these classical spins.", "Magnons, by UppASD's linear spin-wave theory without anisotropy: their band is 27 meV wide, and long waves travel at 6.4 km/s in the fastest direction and 3.0 in the slowest.", "With the same couplings, quantum spins that all had one S would have mean-field and Curie–Weiss temperatures (S + 1)/S times as large as these classical ones. But the model's moments differ in size, and if the real spins do too, no such factor holds.", "The remaining notes are on the crystal's structure and ground state.", "The crystal's relaxation began in space group P-1 with 20 atoms in the primitive cell, and ended within 0.03 Å of the higher symmetry of space group C2/c."]}, "run_times": {"this_property": ["r²SCAN+U single point, 24 runs (spin-polarised): from 40 s (20 atoms, 64 k-points) to 14 min (40 atoms, 36 k-points) on 16 vCPUs, summing to 71 min.", "UppASD, classical Heisenberg Monte Carlo temperature scan with the model's ground state and spin waves (8 spins and 32 couplings per cell, supercells of some thousands of spins): 21 s on 16 vCPUs (Intel Xeon).", "Together these used 19 vCPU-hours."]}}